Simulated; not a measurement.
{"step": "SiBr2I2* → SiBrI2* + Br*", "face": "tetragonal MoSi₂(110)", "about": "Part of a network of reactions for the thermal atomic layer deposition of MoSi2 on itself. The slab was cut from the crystal at rev-vdW-DF2's lattice (a = 3.215, c = 7.867 Å), and is 6.8 Å thick, with its lowest 50% of atoms held and Mo and Si outermost. In rev-vdW-DF2 its surface energy is 8% above that of the lowest face that was tried, (112), at chemical potentials midway between those of the film's equilibria with its two neighbouring solids. In rev-vdW-DF2's tests of this slab with Cl, CO and an adatom, a finer k-mesh than the energies' moved an energy of adsorption by up to 0.005 eV (0.2%), a wider cell (where the site was the same) by 0.007 eV (0.3%), and more held layers by 0.04 eV (2.1%), where the percentages are of those energies' mean size. The film is taken to be this form of the crystal, though it may grow in another, or be amorphous.", "method": "Plane-wave PAW DFT in our DFT code. rev-vdW-DF2 made the structures and vibrations, from starts that learned potentials proposed, and r²SCAN+rVV10, optB88-vdW and RPBE are single points on those structures. optB88-vdW is close kin to rev-vdW-DF2, so their agreement shows little, and RPBE has no dispersion, so it binds large fragments too weakly. A star marks what is adsorbed. Each fragment is alone in its cell on a clean face, where a film that grows is crowded and rough. Energies are electronic, with no zero-point energy unless they say so. The slab is Mo28Si56, with its lowest 42 atoms held, in a cell of 1.25 nm² by 25 Å, with a dipole correction. Its k-mesh is 2×2 shifted for structures and 3×3 for energies, which are extrapolated from a Gaussian smearing of 0.2 eV. Each energy had a search for lower electronic states. rev-vdW-DF2's also tested for a magnet, and the other methods have spin only where it found one. Wavenumbers are with the slab held still, so by the reduced mass the stretch of a bond to one of its atoms is too low, by up to about half where that atom is much the lighter. Reactants and products are each at their lowest found, and apart, from runs that aren't among those timed here. For a metal complex that any cycle doses, a whole silane, H2, O2, O3 and N2O, that is only among the forms in which it lands from the gas. Free molecules and solids were relaxed in rev-vdW-DF2 too, in cells and meshes of their own, and each method has one cutoff for them and the slab. Atoms count as bonded within 1.22 times the sum of their covalent radii plus 0.1 Å, and hollows of different stacking aren't told apart.", "search": "The learned potential PET-MAD began 18 scans and 40 guesses with the bonds half made, and refined the lowest, which it also tried at 24 other places. Another learned potential climbed from 32 copies of the lowest tops. DFT tried 4 of the lowest paths, and a lower one may exist. Moves between sites and conformers are taken to be faster than the step. One calculator jumped between all these structures, which is the likely cause of any warning on its trajectory's energy.", "known_errors": ["Against 15 barriers of small molecules on Ru, Rh, Ir and NiAl, derived from measurements (three are those of functionals that match molecular beams, one of them RPBE), the mean absolute error was 0.41 eV (46% of the mean size) in rev-vdW-DF2, 0.50 (55%) in r²SCAN+rVV10, 0.35 (39%) in optB88-vdW and 0.16 (18%) in RPBE. On average rev-vdW-DF2 put the 7 from the gas 0.56 eV (77%) too low, the 5 splittings on the surface 0.29 eV (31%) too low and the 3 recombinations 0.28 eV (22%) too high. In rev-vdW-DF2, 29 differences between them of over 0.2 eV (0.87 on average) were 58% off, and 86% had the right sign. So rev-vdW-DF2 missed our pass mark (0.2 eV and 25%, with differences under 50% off and 85% right in sign). RPBE met it. Trends between faces are barely tested. No measured case had a halogen, a precursor or a large ligand, or was on Mo or a silicide.", "A random 162 steps were searched again on PET-MAD alone, about three times as hard and from another seed. In rev-vdW-DF2 its top was over 0.1 eV lower (about 14% of a typical barrier) in 24, and that much higher in 11. Only 10 of the lower ones were converged saddles that lead to the products, and those were at most 0.5 eV lower.", "As a test of the program alone, VASP made r²SCAN+rVV10 single points on the same structures for 1099 steps of smaller fragments without spin. Its barriers differed from our DFT code's by a mean 0.004 eV (0.6% of their mean size), and by at most 0.03."], "outcome": "The top is a saddle that was converged on DFT's forces, with a negative curvature along its mode. DFT relaxations from its two sides gave the structures before and after it. Those could stop at 0.05 eV/Å, so either may be a shelf and no true minimum.", "top_above_the_reactants_eV": {"rev-vdW-DF2": 0.24, "r²SCAN+rVV10": 0.27, "optB88-vdW": 0.23, "RPBE": 0.23, "range": "0.04 eV, 16% of their mean size (0.04 eV without RPBE)"}, "top_above_the_free_molecule_eV": {"rev-vdW-DF2": -2.74, "r²SCAN+rVV10": -2.57, "optB88-vdW": -2.77, "RPBE": -1.09, "range": "1.68 eV, 73% of their mean size (0.20 eV without RPBE)", "signs": "agree"}, "reaction_energy_eV": {"rev-vdW-DF2": -0.79, "r²SCAN+rVV10": -0.82, "optB88-vdW": -0.75, "RPBE": -0.8, "range": "0.07 eV, 9% of their mean size (0.07 eV without RPBE)", "signs": "agree"}, "rates": {"about": "By transition-state theory, at kT/h over the highest in free energy of the top and the two sides, with no tunnelling, diffusion or count of equivalent paths. Where two fragments meet, a constant is per site, and is to be multiplied by both coverages. The adsorbate's atoms vibrate harmonically on a rigid slab, with imaginary modes and those under 50 cm⁻¹ raised to that, which understates the entropy of what is loosely bound.", "°C": [200, 300, 400], "forward": {"rev-vdW-DF2_zero_point_change_to_the_top_eV": 0.0, "rev-vdW-DF2_prefactor_over_the_top_at_300_°C_per_s": "2.7e+12", "log10_rate_constant_per_s": {"rev-vdW-DF2": [9.9, 10.4, 10.7], "r²SCAN+rVV10": [9.6, 10.1, 10.5], "optB88-vdW": [10.0, 10.4, 10.7], "RPBE": [10.0, 10.5, 10.8], "range": [0.4, 0.4, 0.3], "range_without_RPBE": [0.4, 0.3, 0.2]}}, "backward": {"rev-vdW-DF2_zero_point_change_to_the_top_eV": 0.0, "rev-vdW-DF2_prefactor_over_the_top_at_300_°C_per_s": "1.1e+12", "log10_rate_constant_per_s": {"rev-vdW-DF2": [1.0, 3.0, 4.3], "r²SCAN+rVV10": [0.5, 2.5, 3.9], "optB88-vdW": [1.5, 3.4, 4.6], "RPBE": [1.0, 3.0, 4.3], "range": [1.0, 0.9, 0.7], "range_without_RPBE": [1.0, 0.9, 0.7]}}, "from_the_gas": {"about": "Of an ideal gas that is trapped at every collision, and then either leaves or takes this step, on 15 sites a nm².", "collisions_per_site_and_s_at_10_Pa": [3800.0, 3500.0, 3200.0], "log10_chance_per_collision": {"rev-vdW-DF2": [0.0, 0.0, 0.0], "r²SCAN+rVV10": [0.0, 0.0, 0.0], "optB88-vdW": [0.0, 0.0, 0.0], "RPBE": [0.0, 0.0, 0.0], "range": [0.0, 0.0, 0.0], "range_without_RPBE": [0.0, 0.0, 0.0]}}}, "in_rev-vdW-DF2": {"apart": {"SiBr2I2*": "Br to 1 Mo; Si to 1 Si; I to 1 Mo (×2)", "Br*": "Br to 1 Mo", "SiBrI2*": "Si to 1 Mo and 1 Si; I to 1 Mo (×2)"}, "along_the_path": {"before": {"eV_against_the_top_on_the_structures_mesh": -0.25, "parting_Br1–Si2_Å": 2.51, "bonded": "Br to 1 Mo; Si to 1 Si; I to 1 Mo (×2)"}, "top": {"eV_against_the_top_on_the_structures_mesh": 0.0, "parting_Br1–Si2_Å": 3.63, "bonded": "Br to 1 Mo; Si to 1 Si; I to 1 Mo (×2)"}, "after": {"eV_against_the_top_on_the_structures_mesh": -0.03, "parting_Br1–Si2_Å": 3.89, "bonded": "Br to 1 Mo and 1 Si; Si to 1 Si; I to 1 Mo (×2)"}}, "at_the_top": {"bonds_to_the_slab_Å": {"Br1–Mo(s)": [2.65], "Si2–Si(s)": [2.51], "I4–Mo(s)": [2.87], "I5–Mo(s)": [2.87]}, "own_bonds_Å": {"Si2–Br3": 2.28, "Si2–I4": 2.63, "Si2–I5": 2.63}, "bader_charge_e": -0.8, "bader_charges_e": {"Br1": -0.52, "Si2": 0.99, "Br3": -0.59, "I4": -0.34, "I5": -0.34}, "work_function_eV": {"clean": 4.45, "with_it": 4.88}, "d_band_centre_of_the_bonded_atoms_when_clean_eV": -0.11, "largest_move_of_a_slab_atom_Å": 0.2, "wavenumbers_cm-1": "28i 25 32 37 42 63 69 78 98 102 109 150 238 271 380", "structure_Å": "Br1 0.00 0.00 2.47; Si2 -3.55 0.70 2.70; Br3 -2.70 0.55 4.80; I4 -4.59 3.12 2.79; I5 -5.38 -1.20 2.80; Mo(s) -0.89 0.19 -0.03; Si(s) -3.49 0.69 0.18; Mo(s) -4.40 3.18 -0.06; Mo(s) -5.26 -1.29 -0.06"}}, "run_times": ["a search for a fragment's poses with the learned potential PET-MAD (89 atoms): 771 s on 16 vCPUs (Intel Xeon).", "a search for a step's saddles with the learned potential PET-MAD (89 atoms): 1,085 s on 16 vCPUs (Intel Xeon).", "rev-vdW-DF2 search for a saddle and its ends in our DFT code, with the learned potential PET-MAD choosing the steps, 2 runs (89 atoms): 595 to 1,592 s each on 16 vCPUs (Intel Xeon).", "rev-vdW-DF2 relaxation of a slab in our DFT code (84 atoms): 23 s on 16 vCPUs (AMD EPYC).", "rev-vdW-DF2 single point on a slab in our DFT code, with a search for lower electronic states, 3 runs (84 to 89 atoms): 23 to 333 s each on 16 vCPUs (AMD EPYC, Intel Xeon).", "r²SCAN+rVV10 single point on a slab in our DFT code, with a search for lower electronic states, 2 runs (84 to 89 atoms): 89 to 345 s each on 16 vCPUs (AMD EPYC, Intel Xeon).", "optB88-vdW single point on a slab in our DFT code, with a search for lower electronic states, 2 runs (84 to 89 atoms): 34 to 70 s each on 16 vCPUs (AMD EPYC, Intel Xeon).", "RPBE single point on a slab in our DFT code, with a search for lower electronic states, 2 runs (84 to 89 atoms): 30 to 37 s each on 16 vCPUs (AMD EPYC).", "searches for saddles and their ends with a learned potential, and not DFT (89 atoms): 35 s on one shared H100.", "rev-vdW-DF2 force constants of an adsorbate by finite differences in our DFT code (89 atoms): 315 s on 16 vCPUs (AMD EPYC)."]}